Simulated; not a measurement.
{"formula": "Cu2CoO4", "space_group": "Fd-3m", "property": "orbital make-up of the electronic states", "method": {"name": "r²SCAN+U (U = 3 eV on Cu and 2.3 eV on Co), with Löwdin's projections of the states", "program": "our DFT code", "known_error": "In our tests on eleven compounds of Cr to Ni, VASP's U, which acts on other orbitals than our DFT code's, gave the d states 1 to 9 points more of the valence edge, in one made the lowest empty state another band's, and moved the d states' centre up by up to 0.4 eV and the anion's p down by up to 0.6 in the five where those were compared, while another choice of orbitals often changes a share by 10 to 60% of itself."}, "notes": ["Our DFT code projects the states on free atoms' orbitals, made orthogonal by Löwdin's method, and our own script averages over energy, so counts and shares are approximate.", "A shell's centre is the mean energy of the middle 80% of its filled states, over all its element's atoms, and its marks are the means around their 10% and 90% points. Its count includes its share of the bonds, so a formally empty shell has one too.", "What a shell has below the lowest energy that is counted, as in the 2s bands of N, O and F, is left out, so its count can be short.", "Energies are from the Fermi level, and states are counted down to −12 eV. A shell may have gaps between its marks, so its centre is a mean and needn't be a level. Weight in a distant band can pull a mark far out, and the centre too.", "The U lowers the filled states of the shell that it acts on and raises the empty ones, so these figures depend on its size.", "Densities of states are of both spins, and are converged to about 5%, except beside narrow peaks and in dips. Those at the Fermi level are averaged over about 0.1 eV, so beside a steep edge they take in its tail.", "The rest of the states lies in shells that aren't named, such as most elements' outer s, or in no orbital, as between the atoms. Most metals' empty p shells aren't projected on, so their neighbours' counts and shares take in part of that weight.", "The remaining notes are on the crystal's structure and ground state.", "r²SCAN+U can choose the wrong magnetic order, or give one to a crystal that really has none."], "caution": "The crystal's structure or ground state is in some doubt; see the notes after the results.", "structure": {"origin_choice": 2, "cell": {"a": 8.257}, "sites": [["Cu", "16c", 0, 0, 0], ["Co", "8b", 0.375, 0.375, 0.375], ["O", "32e", 0.2402, 0.2402, 0.2402]], "relaxed_in": "r²SCAN+U (U = 3 eV on Cu and 2.3 eV on Co)", "starting_structure": "a calculated one from the Open Quantum Materials Database"}, "values": {"filled_shells": {"Cu 3d": {"electrons_per_atom": 9.0, "centre_eV": -5.21, "lower_mark_eV": -7.2, "upper_mark_eV": -2.8}, "Co 3d": {"electrons_per_atom": 7.1, "centre_eV": -3.13, "lower_mark_eV": -5.9, "upper_mark_eV": -0.8}, "O 2p": {"electrons_per_atom": 5.1, "centre_eV": -3.83, "lower_mark_eV": -6.9, "upper_mark_eV": -1.2}}, "states_at_the_fermi_level_per_eV_per_atom": 0.027, "mean_states_per_eV_per_atom_in_ranges_from_the_fermi_level": {"−1.5 to 0 eV": 0.45, "−0.3 to 0 eV": 0.099, "0 to 0.3 eV": 0.044, "0 to 1.5 eV": 0.37}, "shares_at_the_fermi_level_percent": {"O 2p": 47, "Cu 3d": 26, "Co 3d": 23, "the rest": 5}, "states_at_the_fermi_level_per_eV_per_atom_of_its_element": {"Cu 3d": 0.024, "Co 3d": 0.044, "O 2p": 0.022}}, "ground_state": {"method": "r²SCAN+U", "program": "our DFT code", "energy_above_hull_meV_per_atom": 81, "magnetic_order": "ferrimagnetic"}, "notes_on_the_results": {"notes": ["Within 1.5 eV of the Fermi level the density of states, per eV and atom and averaged over about 0.1 eV, is highest (0.73) at −0.80 eV. Within 1.5 eV of the Fermi level it is lowest (0.023) at +0.05 eV.", "The remaining notes are on the crystal's structure and ground state.", "The Co ions lie on a symmetry axis and, by a rough count from the net moment, may have their d level partly filled, and no run started from a Jahn–Teller distortion that alternates from ion to ion. So r²SCAN+U could have missed a gap that needs such a distortion, or an order of the orbitals or charges.", "The electrons with a U may settle in several states, and this is the lowest that a search found in this cell.", "The crystal comes out as a metal with its U, which suits insulators: a U favours moments, and an order of charges or orbitals that would open a gap can be missed."]}, "run_times": {"this_property": ["Our DFT code, r²SCAN+U single point with density of states (14 atoms, 8×8×8 k-mesh, 14×14×14 k-mesh for the density of states, spin-polarised): 27 s on 16 vCPUs (AMD EPYC)."]}}